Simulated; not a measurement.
{"formula": "Ba4YNb3O12", "space_group": "Im-3m", "property": "optical response and colour of a metal", "method": {"name": "r²SCAN", "program": "dft", "known_error": "In our tests on 21 metals, its reflectance near 633 nm missed the measured one by 4 percentage points in the median, but by 19 to 28 in copper, TiN and AuAl₂, and in an earlier test by 38 in VN."}, "notes": ["The spectrum is that of independent particles, without local fields or spin–orbit coupling. The free electrons' damping isn't calculated, but taken as 0.1 eV. The transitions between bands are smeared by 0.1 eV, and their lifetimes, which would smooth peaks and dips, are left out.", "A reflectance is a flat surface's at normal incidence, and the colour is that of its mirror reflection in daylight. They and ε are means over polarisations. The film is free-standing and has that mean ε, and the sunlight is AM1.5G. The sphere is far smaller than the wavelength, and a value for a range is a mean over photon energy. The dip is the lowest clear local minimum from 390 to 750 nm, and its place is only rough.", "These are the figures of the magnetic order that is given, and can change much with that order. The plasma energy and colour can be far off if the moments are false.", "The lowest plasmon is taken as the first energy at which ε₁ rises through zero with an ε₂ under 2, or under 5 if that zero is sharp. The strongest peak of energy loss can lie far higher.", "The remaining notes are on the crystal's structure and ground state.", "Without a U, r²SCAN can turn an insulating oxide or halide with moments into a metal.", "r²SCAN can give a metal moments that are too large, or that the real one lacks, and can choose the wrong order."], "caution": "The crystal's structure or ground state is in some doubt; see the notes after the results.", "structure": {"cell": {"a": 8.339}, "sites": [["Ba", "8c", 0.25, 0.25, 0.25], ["Y", "2a", 0, 0, 0], ["Nb", "6b", 0, 0.5, 0.5], ["O", "12d", 0.25, 0, 0.5], ["O", "12e", 0.2639, 0, 0]], "relaxed_in": "r²SCAN", "starting_structure": "a calculated one from the Alexandria database"}, "values": {"unscreened_plasma_energy_of_free_electrons_eV": 2.25, "lowest_plasmon_eV": 1.47, "interband_onset_eV": null, "width_of_clear_window_above_plasmon_eV": 0.0, "reflectance_percent": {"450 nm": 11, "550 nm": 9, "633 nm": 5, "650 nm": 4}, "permittivity_at_633_nm": {"ε1": 2.4, "ε2": 0.21}, "dip_in_reflectance": {"wavelength_nm": 720, "reflectance_percent": 2}, "interband_ε2": {"0.5 eV": 0.34, "0.75 eV": 5.5, "1 eV": 6.6, "1.25 eV": 2.6, "1.5 eV": 1.2, "2 eV": 0.12, "3 eV": 0.15, "5 eV": 3.5}, "colour_CIELAB": {"L*": 34, "a*": -7, "b*": -10, "C*": 12}, "sunlight_absorbed_by_an_opaque_piece_percent": 79, "daylight_through_a_10_nm_film_percent": 97, "absorption_of_a_small_sphere_in_water_um2_per_um3": {"400 to 700 nm": 1.2, "700 to 1350 nm": 17}, "mean_interband_ε2_from_800_to_2500_nm": 3.7}, "ground_state": {"method": "r²SCAN", "program": "dft", "energy_above_hull_meV_per_atom": 29, "magnetic_order": "ferromagnetic", "kind_of_order_is_decided_in_this_method": false}, "notes_on_the_results": {"notes": ["The mean ε₁ first rises through zero at 0.70 eV, but with an ε₂ of 4.5 that is too damped to count as a plasmon. With such a loss a zero counts only if its width is under a fifth of its energy, and this one's width is 0.23 eV, which depends on the assumed damping. The lowest zero that is sharp, or has little loss, is the plasmon at 1.47 eV.", "Up to 8 eV, the mean ε₂ of the transitions between bands has local peaks of 8.7 at 0.9 eV, 0.47 at 2.6 eV, 5.4 at 5.3 eV and 5.3 at 7.4 eV. It is already over 1 at 0.3 eV, the lowest energy that is looked at, so no onset is given. But it falls under 1 higher up. Counting only energies below 5 eV, it stays there longest from 1.54 eV, and that stretch ends at 4.11 eV. It is over 1 at the plasmon, so no clear window, in which it would stay under 1, opens there.", "Between 0.5 and 5 eV, a small sphere of it in water absorbs with its most prominent peak at 1.21 eV, where its cross-section for each volume is 31 μm² per μm³ and ε is −1.8 + 3.2i. The sphere's plasmon needs ε₁ near −3.5 and a small ε₂.", "The remaining notes are on the crystal's structure and ground state.", "The magnetic order is undecided, since the lowest states are too close to rank with confidence.", "The ground state's Fermi level lies about 0.8 eV above a gap of about 2.8 eV, with 2 electrons between them for every 20 atoms."]}, "run_times": {"this_property": ["r²SCAN single point with independent-particle optics (20 atoms, 7×7×7 k-mesh, 212 bands, k·p interpolation between the k-points, spin-polarised): 53 s on 16 vCPUs (AMD EPYC)."]}}